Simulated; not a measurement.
{"formula": "K2NaPuO5", "space_group": "Immm", "property": "magnetic ground state among collinear orders", "method": {"name": "r²SCAN+U (U = 1 eV on Pu)", "program": "dft", "known_error": "Our tests don't give its error for the magnetic order of a compound of Np or Pu, and it can choose the wrong order, or give one to a crystal that really has none."}, "notes": ["The moments are spins alone, and a site's is that within a sphere whose radius is about 0.4 of its atom's shortest bond.", "A label such as O2 counts that element's sites, in the structure's order.", "The values with spin–orbit coupling rest on a further run, with no atom moved and the spins started along c. All the others leave it out. A small change in an actinide's spin doesn't show that the coupling matters little.", "The moments on plutonium are the spins alone, without the orbital moment, which opposes the spin and is usually as large or larger. The real moments on plutonium, and their order, may be quite different, or they may vanish.", "With spin–orbit coupling a gap in r²SCAN+U is usually too narrow, so it needn't be nearer the real one than the gap without."], "caution": "Some of these results are doubtful; see the notes after them.", "values": {"magnetic_order": "antiferromagnetic", "kind_of_order_is_decided_in_this_method": true, "net_moment_μB_per_formula_unit": 0.0, "site_moments_μB": {"Pu": [1.13, -1.13], "O2": [0.07, -0.07]}, "with_spin_orbit": {"sizes_of_spin_moments_μB": {"Pu": 1.06}}, "without_it_on_the_same_k_points": {"sizes_of_spin_moments_μB": {"Pu": 1.13}}, "list_of_orders": [{"order": "the ground state's order (spins opposed in all of the Pu–Pu pairs at 4.26 Å, all at 5.86 Å, half at 7.20 Å and none at 7.24 Å)", "energy_meV_per_magnetic_atom": -10.6}, {"order": "spins opposed in all of the Pu–Pu pairs at 4.26 Å, none at 5.86 Å, half at 7.20 Å and all at 7.24 Å", "energy_meV_per_magnetic_atom": -10.5}, {"order": "spins opposed in none of the Pu–Pu pairs at 4.26 Å, all at 5.86 Å, half at 7.20 Å and all at 7.24 Å", "energy_meV_per_magnetic_atom": -0.1}, {"order": "parallel spins", "energy_meV_per_magnetic_atom": 0}]}, "structure": {"cell": {"a": 4.261, "b": 5.858, "c": 12.446}, "sites": [["K", "4i", 0, 0, 0.2797], ["Na", "2b", 0, 0.5, 0.5], ["Pu", "2d", 0.5, 0, 0.5], ["O", "2c", 0.5, 0.5, 0], ["O", "8l", 0, 0.2693, 0.1105]], "relaxed_in": "r²SCAN+U (U = 1 eV on Pu)", "starting_structure": "a calculated one from the Alexandria database"}, "ground_state": {"method": "r²SCAN+U", "program": "dft", "energy_above_hull_meV_per_atom": 80}, "notes_on_the_results": {"notes": ["By their coarse meshes of k-points, the list's energies can be several meV off.", "Spins are opposed in all of the Pu–Pu pairs at 4.26 Å and in all at 5.86 Å. The spins form alternating (110) layers, 3.4 Å apart. The pairs that O bridges at over 140° are Pu–O–Pu at 4.26 Å (180°), all opposed.", "This is the lowest state found from six collinear starts. The list's distances and energies, per Pu, are from rougher runs with fewer k-points, on the structure relaxed from parallel spins. With the full k-points, and relaxed only where that promised a gain, this state lies 10.7 meV per Pu below parallel spins. Relaxing this order promised next to no gain, so its structure is the one to which the parallel start relaxed. The list leaves out further states, from +0.1 up.", "The electrons with a U may settle in several states, and this is the lowest that a search found in this cell."]}}